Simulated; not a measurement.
{"formula": "Te4O9", "space_group": "R-3", "property": "lattice thermal conductivity", "of": {"temperature_K": 600}, "method": {"name": "the phonons' Boltzmann equation with three-phonon, four-phonon and isotope scattering, and wave-like tunnelling between branches, on forces from r²SCAN+rVV10", "program": "The DFT code, phono3py 4.13 and FourPhonon 1.3, with our own scripts for the force constants", "known_error": "Our test against measurement left out runs that failed such a check."}, "notes": ["Wavevectors q are in the reciprocal axes of the conventional cell.", "The values leave out spin–orbit coupling.", "The remaining notes are on the crystal's structure and ground state.", "The gap in r²SCAN+rVV10 is typically 20 to 30% too narrow, by our tests."], "caution": "Some of these results are doubtful; see the notes after them.", "values": {"conductivity_W_per_m_K": null}, "structure": {"cell": {"a": 9.327, "c": 14.464}, "sites": [["Te", "6c", 0, 0, 0.1817], ["Te", "18f", 0.0214, 0.2847, 0.5808], ["O", "18f", 0.0187, 0.1735, 0.2593], ["O", "18f", 0.0303, 0.7713, 0.5461], ["O", "18f", 0.0328, 0.1795, 0.9004]], "relaxed_in": "r²SCAN+rVV10", "starting_structure": "a measured one from the Crystallography Open Database"}, "ground_state": {"method": "r²SCAN+rVV10", "program": "dft", "energy_above_hull_meV_per_atom": 0, "magnetic_order": "none"}, "notes_on_the_results": {"notes": ["The conductivity isn't settled, since much of the heat would pass by tunnelling between modes, which this method overestimates in a crystal of weakly bound layers, chains or molecules.", "The solution itself came to 1.65 W/(m K), as a mean over directions. That and the figures below may be far off, and count as no values. The force constants were fitted to the forces in 54 randomly displaced supercells, with Born charges found by perturbation theory with r²SCAN.", "By direction, the solution came to 2.09 W/(m K) in the plane of a and b, and 0.77 along c. The lowest isn't settled, since much of it is tunnelling between modes, which this method overestimates across weakly bound layers or chains.", "The heat capacity is 2.74 MJ/(m³ K). In displacements as large as classical thermal motion's, the cubic forces are 20% of the harmonic ones. The strongest bonds set that figure, which says little of a loosely held atom. Over all the modes, most of which carry little heat, the phonons' widths are on average 4.4% of their frequencies. Four-phonon collisions make 16% of the scattering of those that carry the heat.", "Half of the heat is carried by phonons below 40 cm⁻¹, and nine tenths below 142, in a spectrum that reaches 810 and whose widest gap runs from 496 to 570. Half is carried by free paths of over 17 nm, in modes that hold 0.52% of the heat capacity. Half is carried by phonons that are faster than 2.2 km/s, and half by those that live longer than 5.9 ps. These medians follow whichever modes still carry the heat, so more scattering can raise them.", "By frequency, in steps of 50 cm⁻¹ from zero, the shares of the heat are 63, 23, 4, 1, 1, 2 and 1%, with 5% above 350. By branch, counted from the lowest at each wavevector, the first 6 carry 16, 33, 28, 2, 3 and 3%, and the other 72 together 15%.", "These are the 8 modes with the largest shares of the heat on this mesh of 225 wavevectors, each with its number of equivalent wavevectors, its frequency, speed and lifetime, and their joint share: branch 2 at q = (1/5, 0, 0), ×6, 23 cm⁻¹, 2.7 km/s, 20 ps, 7.2%; branch 3 at q = (0, 1/5, 1/3), ×6, 45 cm⁻¹, 4.1 km/s, 9.2 ps, 6.3%; branch 2 at q = (1/5, 0, 1/3), ×6, 26 cm⁻¹, 2.9 km/s, 17 ps, 6.0%; branch 3 at q = (1/5, 0, 0), ×6, 39 cm⁻¹, 4.0 km/s, 7.3 ps, 5.8%; branch 2 at q = (0, 1/5, 1/3), ×6, 24 cm⁻¹, 2.2 km/s, 16 ps, 3.3%; branch 1 at q = (1/5, 0, 0), ×6, 14 cm⁻¹, 1.8 km/s, 23 ps, 3.3%; branch 3 at q = (0, 0, 1/3), ×2, 22 cm⁻¹, 2.7 km/s, 23 ps, 2.7%; branch 3 at q = (1/5, 0, 1/3), ×6, 40 cm⁻¹, 3.4 km/s, 5.2 ps, 2.5%. The modes nearest Γ also stand for the longer waves that the mesh misses, so their shares, and those of the lowest frequencies, depend on the mesh. The four-phonon rates are sampled at random, so the lifetime and share of a mode that is scattered mostly that way can be far off.", "It would be 14% higher without four-phonon scattering, the same with one isotope of each element, and the same by relaxation times. Tunnelling between modes gives 31% of it, or 0.52 W/(m K), which is left out of the shares of the heat above. Tunnelling isn't calculated again for any figure in grains, with one isotope or without four-phonon scattering. Our own correction for the longest sound waves, which phono3py's mesh samples poorly, gives 12% of the conductivity. In grains of 100 nm, whose walls scatter every phonon, it is 1.43 W/(m K), or 87% as much.", "At 600 K its phonons are strongly damped. Heat then also shifts their frequencies, which is left out, and can change the value by a third or more.", "A separate calculation of its harmonic spectrum, by frozen waves, found no imaginary mode at its own wavevectors."]}, "run_times": {"this_property": ["Drawing of randomly displaced supercells: 3 s on 4 vCPUs (Intel Xeon).", "r²SCAN+rVV10 single point, 34 runs: from 7 s (78 atoms, 4 k-points) to 82 s (130 atoms, 4 k-points) on 16 vCPUs, summing to 8.6 min.", "r²SCAN+rVV10 single point, 2 runs (130 atoms, 4 k-points): 3 s each on one H100 GPU.", "r²SCAN+rVV10 single point, 22 runs: from 23 s (104 atoms, 2 k-points) to 2.9 min (130 atoms, 2 k-points) on 4 vCPUs, summing to 20 min.", "r²SCAN DFPT permittivity and Born charges with their ground state (26 atoms, 50 k-points, 50-point k-mesh for the density and further k-points of its own for the field's response): 38 s on 4 vCPUs (AMD EPYC 9R45).", "phono3py and FourPhonon, phonon Boltzmann transport with three-phonon scattering and randomly sampled four-phonon processes, after a fit of force constants to given forces (26 atoms, 225 three-phonon q-points): 5.2 min on 16 vCPUs (Intel Xeon).", "Together these used 5.1 vCPU-hours and 6 s of an H100."]}}